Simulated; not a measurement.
{"material": "amorphous Sr₀.₉Mg₀.₁O₁ on GaN", "family": "amorphous insulators on GaN and silicon carbide", "design": {"channel": "GaN", "host": "Sr", "guest": "Mg", "share": 0.1, "nitrogen": 0}, "what": "one cell of amorphous Sr₀.₉Mg₀.₁O₁", "formula": "Mg5Sr46O51", "method": "Quenched from the melt with the learned potential PET-MAD, which also gave the vibrations, and relaxed with its cell in r²SCAN (our DFT code). The gap with vibrations is from one snapshot, so its difference from the gap at rest is noisy. A gap is at Γ. It passes over one filled level for every 20 anions, and up to as many empty ones that are spread over fewer than ten atoms. Our DFT code is version 0.2.0, and VASP is version 6.6.1, in our patched build r10. PET-MAD gives forces in two ways, as the gradient of its energy and by a quicker direct prediction, which needn't agree with it. This cell was quenched with the gradient, and the glasses in the method's own check against measurements with the direct forces. The optical permittivity is from r²SCAN in VASP.", "check_against_measurements": {"summary": "Barriers for holes were compared with 18 photoemission values from three groups, mostly of simple oxides on GaN. A change of insulator within one group's values was 0.63 eV off, against 1.03 eV for predicting no change, but among the metal oxides alone it was hardly better than predicting no change. Barriers for electrons failed the same check (1.6 eV off, no better than no change), and oxynitrides, the interface's own dipole and the other properties are unchecked.", "properties": {"barrier for holes": {"bar": "missed, with an error in a change of 0.63 eV, where 0.5 was allowed and predicting no change gives 1.03", "least_change_taken_as_resolved": "0.65 eV"}}, "failed": {"barrier for electrons": "an error in a change of 1.63 eV, against a bar of 0.50 and 1.60 for predicting no change"}}, "known_limit": "Against 12 measured cases on GaN and SiC, ten of this method's conduction edges were within about 0.8 eV, as often high as low. MgO's was about 3 eV too low, and that of an oxide of Al and Ti 1.5 eV too high. So a change in the barrier for electrons between insulators was no better than predicting none.", "caveats": ["By our own rule, a cell is partly crystallised if its cations' strongest Bragg peak is over half a perfect crystal's. Glassy ones have 0.15 to 0.4 of it, and some lie between.", "The hybrid's gaps of these glasses can miss those of real films by about 2 eV either way. Silica's is 9.9 eV against a measured 8.9 (Afanas'ev and Stesmans, 2000), and MgO's barriers on GaN are 2.3 eV for holes and 0.1 for electrons, against a measured 1.2 and 2.8 (Supardan and colleagues, 2019)."], "quench_ps": 13.8, "partly_crystallised": false, "density_g_cm3": 4.316, "optical_permittivity_zz": 3.359, "gap_ev": {"r2scan": 2.869, "hse06": 3.783, "dielectric_dependent_pbe0": 4.909, "dielectric_dependent_pbe0_with_vibrations": 4.625}, "cations": {"Mg": {"anions_around": 4.0, "median_bond_angstrom": 1.999}, "Sr": {"anions_around": 5.109, "median_bond_angstrom": 2.506}}, "largest_force_left_ev_angstrom": 0.032, "structure_from_learned_potential": {"lattice_angstrom": [[12.457, 0.0, 0.0], [0.0, 12.457, 0.0], [0.0, 0.0, 12.457]], "sites_fractional": [["O", 0.2984, 0.2537, 0.1005], ["Sr", 0.4274, 0.7226, 0.0096], ["Sr", 0.1194, 0.5302, 0.6931], ["Sr", 0.6494, 0.6957, 0.8259], ["Sr", 0.2846, 0.5973, 0.4958], ["Sr", 0.1628, 0.1821, 0.2301], ["O", 0.6187, 0.0376, 0.7978], ["Sr", 0.3781, 0.3582, 0.6967], ["O", 0.2903, 0.8034, 0.5139], ["Sr", 0.4664, 0.9833, 0.1647], ["Sr", 0.901, 0.6846, 0.9526], ["O", 0.0772, 0.6068, 0.4827], ["O", 0.5981, 0.9759, 0.5294], ["O", 0.0849, 0.7346, 0.7135], ["Sr", 0.1633, 0.2799, 0.9699], ["Sr", 0.8591, 0.2533, 0.2196], ["O", 0.2878, 0.5588, 0.7969], ["O", 0.7317, 0.6226, 0.9874], ["Sr", 0.9404, 0.0363, 0.4564], ["O", 0.9892, 0.3468, 0.632], ["Sr", 0.6572, 0.7405, 0.1372], ["Sr", 0.8022, 0.5272, 0.2593], ["O", 0.1977, 0.326, 0.3549], ["Sr", 0.3882, 0.4333, 0.9474], ["O", 0.4491, 0.6005, 0.5843], ["O", 0.0052, 0.5284, 0.8784], ["Sr", 0.9939, 0.4551, 0.0634], ["O", 0.8863, 0.8565, 0.5177], ["O", 0.9498, 0.8671, 0.9965], ["O", 0.3338, 0.1828, 0.5876], ["Sr", 0.3737, 0.3262, 0.4498], ["Sr", 0.1521, 0.2229, 0.5387], ["Sr", 0.2727, 0.9996, 0.5279], ["O", 0.8677, 0.042, 0.8301], ["O", 0.1058, 0.8152, 0.3173], ["O", 0.2566, 0.7999, 0.9423], ["O", 0.565, 0.3079, 0.61], ["Sr", 0.2552, 0.0959, 0.7775], ["O", 0.1174, 0.09, 0.9086], ["Sr", 0.0041, 0.9006, 0.812], ["Sr", 0.2721, 0.7898, 0.7473], ["O", 0.3875, 0.0404, 0.9906], ["O", 0.2369, 0.418, 0.5754], ["O", 0.0165, 0.2669, 0.1018], ["O", 0.5894, 0.1007, 0.2561], ["Sr", 0.2918, 0.4231, 0.205], ["Mg", 0.3954, 0.1951, 0.989], ["O", 0.291, 0.603, 0.3027], ["Sr", 0.8789, 0.4325, 0.7745], ["Sr", 0.9605, 0.0845, 0.0225], ["Sr", 0.5123, 0.1099, 0.6521], ["O", 0.5251, 0.4841, 0.8014], ["Sr", 0.8538, 0.7008, 0.6316], ["Sr", 0.7531, 0.9657, 0.6731], ["O", 0.8263, 0.1354, 0.5789], ["Sr", 0.0801, 0.7944, 0.5191], ["O", 0.3723, 0.9597, 0.6984], ["O", 0.1861, 0.4752, 0.0484], ["Sr", 0.4888, 0.8115, 0.5969], ["Sr", 0.6599, 0.1257, 0.433], ["O", 0.7564, 0.8797, 0.2193], ["O", 0.5265, 0.2805, 0.9991], ["O", 0.6665, 0.6407, 0.3362], ["O", 0.7694, 0.0956, 0.0715], ["Sr", 0.168, 0.6262, 0.9353], ["Sr", 0.4892, 0.583, 0.2601], ["O", 0.1064, 0.0565, 0.647], ["O", 0.476, 0.5449, 0.0726], ["Mg", 0.7305, 0.0357, 0.2107], ["Sr", 0.8102, 0.3267, 0.5375], ["Sr", 0.099, 0.6331, 0.284], ["Mg", 0.4325, 0.5945, 0.7398], ["Sr", 0.6466, 0.4525, 0.9898], ["Mg", 0.1434, 0.9642, 0.2917], ["Sr", 0.0554, 0.4236, 0.4514], ["Sr", 0.3189, 0.798, 0.3117], ["O", 0.5944, 0.827, 0.9763], ["O", 0.7319, 0.3436, 0.8372], ["O", 0.7524, 0.491, 0.6444], ["Sr", 0.6216, 0.5645, 0.5191], ["Sr", 0.7608, 0.9301, 0.9496], ["O", 0.4664, 0.3963, 0.3065], ["O", 0.8834, 0.3886, 0.3696], ["Sr", 0.6792, 0.1799, 0.9168], ["O", 0.9529, 0.6245, 0.1569], ["O", 0.7343, 0.3847, 0.1525], ["O", 0.4626, 0.7406, 0.7859], ["Sr", 0.9601, 0.1596, 0.7226], ["Mg", 0.6354, 0.3997, 0.7237], ["Sr", 0.2111, 0.9629, 0.039], ["O", 0.4705, 0.7819, 0.1936], ["O", 0.3242, 0.2624, 0.8549], ["O", 0.1305, 0.0725, 0.4047], ["Sr", 0.947, 0.8488, 0.1862], ["O", 0.6712, 0.736, 0.5892], ["O", 0.8205, 0.7928, 0.796], ["Sr", 0.7138, 0.8279, 0.4149], ["Sr", 0.5658, 0.2835, 0.1872], ["Sr", 0.4781, 0.9314, 0.8644], ["O", 0.0591, 0.0125, 0.1722], ["O", 0.2884, 0.9723, 0.2355], ["O", 0.8139, 0.0997, 0.3292]]}, "structure_after_r2scan": {"lattice_angstrom": [[12.471, 0.268, 0.142], [0.268, 12.379, -0.402], [0.142, -0.402, 12.403]], "sites_fractional": [["O", 0.2988, 0.2846, 0.0794], ["Sr", 0.4524, 0.7127, 0.0124], ["Sr", 0.1332, 0.5222, 0.7036], ["Sr", 0.6653, 0.6848, 0.8055], ["Sr", 0.2829, 0.5989, 0.4891], ["Sr", 0.1721, 0.1892, 0.1872], ["O", 0.6154, 0.0244, 0.8117], ["Sr", 0.3766, 0.3482, 0.6849], ["O", 0.285, 0.8029, 0.5096], ["Sr", 0.4537, 0.0027, 0.185], ["Sr", 0.9293, 0.6965, 0.9035], ["O", 0.0734, 0.6192, 0.4705], ["O", 0.5846, 0.9692, 0.5449], ["O", 0.0914, 0.7158, 0.7742], ["Sr", 0.1616, 0.3424, 0.9602], ["Sr", 0.8804, 0.2605, 0.2086], ["O", 0.3004, 0.5343, 0.8115], ["O", 0.7931, 0.5674, 0.9006], ["Sr", 0.9008, 0.0307, 0.4204], ["O", 0.9883, 0.3399, 0.6065], ["Sr", 0.6671, 0.7667, 0.1614], ["Sr", 0.8106, 0.5411, 0.2735], ["O", 0.204, 0.3136, 0.3337], ["Sr", 0.4191, 0.4206, 0.9421], ["O", 0.4408, 0.6036, 0.5927], ["O", 0.0396, 0.4857, 0.8703], ["Sr", 0.9454, 0.4697, 0.047], ["O", 0.8749, 0.8531, 0.5082], ["O", 0.937, 0.8709, 0.996], ["O", 0.3312, 0.1712, 0.5783], ["Sr", 0.368, 0.2947, 0.4295], ["Sr", 0.1368, 0.2081, 0.5521], ["Sr", 0.2592, 0.9927, 0.5603], ["O", 0.8618, 0.052, 0.8355], ["O", 0.1084, 0.8232, 0.2866], ["O", 0.2771, 0.7766, 0.9708], ["O", 0.5575, 0.2783, 0.6061], ["Sr", 0.2432, 0.0928, 0.8147], ["O", 0.1224, 0.0169, 0.9267], ["Sr", 0.0109, 0.9201, 0.8038], ["Sr", 0.2729, 0.784, 0.7796], ["O", 0.3803, 0.0423, 0.008], ["O", 0.2413, 0.4146, 0.5625], ["O", 0.0226, 0.273, 0.0654], ["O", 0.5682, 0.1231, 0.273], ["Sr", 0.296, 0.4304, 0.21], ["Mg", 0.4024, 0.1962, 0.9895], ["O", 0.2957, 0.6166, 0.2981], ["Sr", 0.8743, 0.4451, 0.7592], ["Sr", 0.961, 0.0846, 0.02], ["Sr", 0.4924, 0.1007, 0.6789], ["O", 0.5399, 0.4707, 0.7949], ["Sr", 0.8579, 0.6961, 0.604], ["Sr", 0.7501, 0.96, 0.6712], ["O", 0.81, 0.1216, 0.5726], ["Sr", 0.0741, 0.8142, 0.4837], ["O", 0.3628, 0.9505, 0.7258], ["O", 0.1534, 0.5049, 0.0929], ["Sr", 0.479, 0.8041, 0.6096], ["Sr", 0.6308, 0.1379, 0.4625], ["O", 0.7554, 0.9136, 0.2587], ["O", 0.5393, 0.2749, 0.0028], ["O", 0.6573, 0.6517, 0.3374], ["O", 0.7641, 0.1062, 0.0842], ["Sr", 0.1755, 0.6197, 0.9494], ["Sr", 0.4925, 0.5882, 0.2581], ["O", 0.1018, 0.0802, 0.6885], ["O", 0.5067, 0.5406, 0.0698], ["Mg", 0.7185, 0.0669, 0.228], ["Sr", 0.8241, 0.3138, 0.4993], ["Sr", 0.0982, 0.6289, 0.2544], ["Mg", 0.4386, 0.5828, 0.7467], ["Sr", 0.6687, 0.4489, 0.9723], ["Mg", 0.127, 0.9834, 0.3017], ["Sr", 0.0705, 0.426, 0.4442], ["Sr", 0.3116, 0.8092, 0.3102], ["O", 0.6212, 0.8058, 0.9793], ["O", 0.7541, 0.3164, 0.8068], ["O", 0.742, 0.4654, 0.6168], ["Sr", 0.6104, 0.555, 0.5128], ["Sr", 0.761, 0.9304, 0.9438], ["O", 0.4725, 0.4068, 0.3154], ["O", 0.9068, 0.3994, 0.3524], ["Sr", 0.6931, 0.1742, 0.9134], ["O", 0.9229, 0.6471, 0.161], ["O", 0.7663, 0.4055, 0.135], ["O", 0.4666, 0.7312, 0.8001], ["Sr", 0.919, 0.1781, 0.7175], ["Mg", 0.6434, 0.3735, 0.7045], ["Sr", 0.2151, 0.9378, 0.0596], ["O", 0.4775, 0.7992, 0.1989], ["O", 0.3426, 0.2543, 0.8488], ["O", 0.097, 0.0247, 0.4509], ["Sr", 0.9378, 0.8537, 0.1826], ["O", 0.6682, 0.7255, 0.5953], ["O", 0.827, 0.7959, 0.7765], ["Sr", 0.6938, 0.8305, 0.4293], ["Sr", 0.5927, 0.2952, 0.1907], ["Sr", 0.4838, 0.9217, 0.8839], ["O", 0.0257, 0.046, 0.204], ["O", 0.2717, 0.0022, 0.2473], ["O", 0.7831, 0.1683, 0.3408]]}, "run_times": ["r²SCAN and HSE06 on the channel's crystal in our DFT code (4 atoms): 11 s on 16 vCPUs (Intel Xeon).", "melt and quench of the insulator on the channel with PET-MAD, 10 runs (285 atoms): 1,253 to 2,667 s each on 16 vCPUs (AMD EPYC).", "r²SCAN relaxation of the stack in our DFT code, 10 runs (375 atoms): 675 to 1,711 s each on 16 vCPUs (Intel Xeon).", "melt, quench and vibrations of the glass with PET-MAD, on its energy's gradient, 6 runs (102 atoms): 2,313 to 3,398 s each on 4 vCPUs (AMD EPYC).", "r²SCAN relaxation of the glass in our DFT code, 6 runs (102 atoms): 207 to 859 s each on 16 vCPUs (Intel Xeon).", "levels of the glass in our DFT code, once with HSE06 and twice with dielectric-dependent PBE0, 6 runs (102 atoms): 410 to 645 s each on 16 vCPUs (Intel Xeon)."]}